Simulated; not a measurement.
{"material": "amorphous Ti₀.₆Hf₀.₄O₂ on GaSb", "family": "amorphous insulators on silicon, germanium and other cubic channels", "design": {"channel": "GaSb", "host": "Ti", "guest": "Hf", "share": 0.4, "nitrogen": 0}, "what": "one periodic stack of amorphous Ti₀.₆Hf₀.₄O₂ and GaSb(001), with two interfaces", "formula": "Ga48Hf20Ti30O112Sb40", "method": "A stack is periodic, with two abrupt interfaces on GaSb(001), and has no native oxide, interlayer, hydrogen or fixed charge. Both of the channel's faces end in Ga. The insulator has just enough extra anions to take the electrons of the faces' cut bonds. The insulator was melted and quenched between the faces by the learned potential PET-MAD, with every mass set to 25 u, under restraints that keep the channel whole, its back bonds free of anions, the anions apart and the film unpolarised. Then r²SCAN relaxed it for up to about eight steps at one k-point, with the channel's inner planes held, and lined up the two sides by the potentials at their atoms. The insulator's edges are medians over 6 cells of the glass alone, which PET-MAD quenched and r²SCAN relaxed. They are from PBE0 with 1/ε∞ of exact exchange, in one snapshot of PET-MAD's zero-point and 300 K vibrations. The channel's edges are HSE06's at r²SCAN's lattice, with the valence edge raised as spin–orbit coupling raises r²SCAN's. The code is our DFT code, but for the channel's lattice and spin–orbit shift and the glass's ε∞, which are VASP's.", "check_against_measurements": {"summary": "This method failed its check, against internal photoemission from one group on 12 channels and photoemission from seven groups on silicon. Between channels, a change in the insulator's conduction edge over the channel's valence edge was 0.68 eV off (root mean square), where 0.5 was allowed and predicting no change gives 0.70. A change of insulator was 0.69 eV off for electrons, against 0.64, and 0.87 for holes, against 0.92. Without silica, both were about twice as far off as predicting no change. Against internal photoemission, the conduction edges of insulators other than silica lay 0.5 eV too low on silicon, on average, and 0.5 eV too high on germanium. Barriers for holes were 0.7 eV too high on average, and Al₂O₃'s and HfO₂'s on silicon 0.9 to 2.3 eV too high. Nine of the alloy channels weren't compared, SiGe among them. The channel's gap, which the barrier for electrons subtracts, is unchecked, as are the density, the permittivity and the bonds.", "properties": {}}, "caveats": ["The potential feels no long-range field, and it sets where the ions near the interface end up, and so the interface's dipole. Melting eight pairs again in r²SCAN moved their mean barriers by up to 0.7 eV, and the standard errors leave that out.", "A stack has a gap if r²SCAN gives it over 0.3 eV at its one k-point. The others are averaged in, and the mean is unsound if they are the majority.", "By our own rule, a cell is partly crystallised if its cations' strongest Bragg peak is over half a perfect crystal's. Glassy ones have 0.15 to 0.4 of it, and some lie between.", "The hybrid's gaps of these glasses can miss those of real films by about 2 eV either way. Silica's is 9.9 eV against a measured 8.9 (Afanas'ev and Stesmans, 2000)."], "this_stack": {"electron_barrier_ev": 1.267, "hole_barrier_ev": 3.133, "r2scan_gap_at_one_k_point_ev": 1.009}, "mean_of_all_stacks": {"electron_barrier_ev": 0.994, "hole_barrier_ev": 3.404, "percent_with_a_gap": 100.0}, "partly_crystallised": false, "strongest_bragg_peak_of_the_cations": 0.228, "mean_atom_of_the_channel_faces": {"bonds_to_insulator_anions": 2.062, "bonds_to_insulator_cations": 0.062, "bonds_along_the_face": 0.0, "share_with_under_four_bonds": 0.0}, "largest_force_left_ev_angstrom": 0.222, "quench_ps": 14.1, "structure_from_learned_potential": {"lattice_angstrom": [[12.272, 0.0, 0.0], [0.0, 12.272, 0.0], [0.0, 0.0, 31.831]], "sites_fractional": [["Ga", 0.0015, 0.9868, 0.4899], ["Ga", 0.2619, 0.2478, 0.4775], ["Ga", 0.9604, 0.4749, 0.485], ["Ga", 0.3251, 0.8083, 0.4932], ["Ga", 0.5016, 0.0175, 0.4695], ["Ga", 0.6962, 0.2165, 0.4843], ["Ga", 0.4514, 0.4627, 0.4711], ["Ga", 0.7323, 0.7327, 0.4935], ["Sb", 0.114, 0.3717, 0.4383], ["Sb", 0.3724, 0.1324, 0.4226], ["Sb", 0.1379, 0.8735, 0.4391], ["Sb", 0.3624, 0.6346, 0.4342], ["Sb", 0.6192, 0.3703, 0.4332], ["Sb", 0.8698, 0.1239, 0.4424], ["Sb", 0.6309, 0.8698, 0.437], ["Sb", 0.8657, 0.6265, 0.4382], ["Ga", 0.9938, 0.2468, 0.3887], ["Ga", 0.2427, 0.9951, 0.3843], ["Ga", 0.0021, 0.7528, 0.3897], ["Ga", 0.2415, 0.4985, 0.3876], ["Ga", 0.5044, 0.2546, 0.3811], ["Ga", 0.7534, 0.9992, 0.3887], ["Ga", 0.5008, 0.7481, 0.387], ["Ga", 0.7492, 0.502, 0.3867], ["Sb", 0.125, 0.125, 0.3373], ["Sb", 0.375, 0.375, 0.3373], ["Sb", 0.125, 0.625, 0.3373], ["Sb", 0.375, 0.875, 0.3373], ["Sb", 0.625, 0.125, 0.3373], ["Sb", 0.875, 0.375, 0.3373], ["Sb", 0.625, 0.625, 0.3373], ["Sb", 0.875, 0.875, 0.3373], ["Ga", 0.0, 0.0, 0.2892], ["Ga", 0.25, 0.25, 0.2892], ["Ga", 0.0, 0.5, 0.2892], ["Ga", 0.25, 0.75, 0.2892], ["Ga", 0.5, 0.0, 0.2892], ["Ga", 0.75, 0.25, 0.2892], ["Ga", 0.5, 0.5, 0.2892], ["Ga", 0.75, 0.75, 0.2892], ["Sb", 0.125, 0.375, 0.241], ["Sb", 0.375, 0.125, 0.241], ["Sb", 0.125, 0.875, 0.241], ["Sb", 0.375, 0.625, 0.241], ["Sb", 0.625, 0.375, 0.241], ["Sb", 0.875, 0.125, 0.241], ["Sb", 0.625, 0.875, 0.241], ["Sb", 0.875, 0.625, 0.241], ["Ga", 0.0, 0.25, 0.1928], ["Ga", 0.25, 0.0, 0.1928], ["Ga", 0.0, 0.75, 0.1928], ["Ga", 0.25, 0.5, 0.1928], ["Ga", 0.5, 0.25, 0.1928], ["Ga", 0.75, 0.0, 0.1928], ["Ga", 0.5, 0.75, 0.1928], ["Ga", 0.75, 0.5, 0.1928], ["Sb", 0.125, 0.125, 0.1446], ["Sb", 0.375, 0.375, 0.1446], ["Sb", 0.125, 0.625, 0.1446], ["Sb", 0.375, 0.875, 0.1446], ["Sb", 0.625, 0.125, 0.1446], ["Sb", 0.875, 0.375, 0.1446], ["Sb", 0.625, 0.625, 0.1446], ["Sb", 0.875, 0.875, 0.1446], ["Ga", 0.9958, 1.0, 0.0953], ["Ga", 0.248, 0.2578, 0.0958], ["Ga", 0.9875, 0.5087, 0.0948], ["Ga", 0.2492, 0.7541, 0.0955], ["Ga", 0.4923, 0.0048, 0.0958], ["Ga", 0.7525, 0.2515, 0.0951], ["Ga", 0.4934, 0.5037, 0.0938], ["Ga", 0.7497, 0.7531, 0.0947], ["Sb", 0.1184, 0.3856, 0.0504], ["Sb", 0.3798, 0.1411, 0.0468], ["Sb", 0.1246, 0.879, 0.0465], ["Sb", 0.3683, 0.6341, 0.0443], ["Sb", 0.6324, 0.3862, 0.0466], ["Sb", 0.8735, 0.1251, 0.0459], ["Sb", 0.6174, 0.8781, 0.0487], ["Sb", 0.8685, 0.6361, 0.0406], ["Ga", 0.0253, 0.2358, 0.0029], ["Ga", 0.2297, 0.0342, 0.0042], ["Ga", 0.0208, 0.744, 0.9931], ["Ga", 0.2092, 0.5359, 0.0002], ["Ga", 0.5349, 0.2437, 0.9987], ["Ga", 0.7158, 0.0268, 0.0017], ["Ga", 0.5233, 0.7342, 0.9973], ["Ga", 0.7123, 0.5341, 0.9918], ["Ti", 0.9039, 0.8488, 0.5579], ["O", 0.7762, 0.0288, 0.6765], ["O", 0.9472, 0.628, 0.7657], ["O", 0.0238, 0.1946, 0.7385], ["O", 0.6201, 0.1271, 0.9767], ["O", 0.35, 0.5489, 0.5831], ["Hf", 0.2149, 0.5143, 0.8013], ["O", 0.4405, 0.4865, 0.9072], ["Ti", 0.3651, 0.4059, 0.5563], ["O", 0.2349, 0.987, 0.5986], ["O", 0.2426, 0.1084, 0.6779], ["Ti", 0.4934, 0.635, 0.9099], ["Ti", 0.6957, 0.2953, 0.7484], ["O", 0.5088, 0.9716, 0.6573], ["O", 0.1075, 0.278, 0.8149], ["O", 0.8519, 0.579, 0.6046], ["O", 0.4872, 0.0182, 0.9152], ["Ti", 0.4936, 0.2426, 0.8106], ["O", 0.5271, 0.408, 0.6431], ["Ti", 0.5517, 0.9694, 0.7888], ["Ti", 0.7006, 0.7202, 0.6969], ["Hf", 0.132, 0.7562, 0.8141], ["Hf", 0.7439, 0.118, 0.8274], ["Hf", 0.4749, 0.8742, 0.7104], ["Ti", 0.1585, 0.8581, 0.58], ["Hf", 0.8837, 0.8911, 0.6629], ["O", 0.7167, 0.9711, 0.7998], ["Ti", 0.4929, 0.3055, 0.6857], ["O", 0.1321, 0.1441, 0.9804], ["O", 0.2462, 0.7594, 0.6042], ["O", 0.4986, 0.2226, 0.8715], ["O", 0.5775, 0.1184, 0.5034], ["Ti", 0.2315, 0.7977, 0.7066], ["O", 0.6667, 0.4007, 0.8823], ["O", 0.2517, 0.5829, 0.9013], ["Hf", 0.9359, 0.4109, 0.9182], ["O", 0.7807, 0.8422, 0.7144], ["O", 0.4178, 0.0721, 0.578], ["O", 0.7504, 0.9417, 0.9575], ["O", 0.7831, 0.7493, 0.5527], ["O", 0.6859, 0.4462, 0.7818], ["O", 0.0859, 0.1962, 0.6121], ["O", 0.1698, 0.3981, 0.6619], ["Ti", 0.7302, 0.6714, 0.6023], ["O", 0.6465, 0.1222, 0.607], ["Hf", 0.552, 0.1764, 0.5641], ["O", 0.6274, 0.8706, 0.8798], ["Hf", 0.7725, 0.9965, 0.7396], ["O", 0.6932, 0.5823, 0.6588], ["Hf", 0.8314, 0.5214, 0.7558], ["O", 0.3685, 0.5687, 0.6633], ["O", 0.1116, 0.6318, 0.9703], ["O", 0.9884, 0.4004, 0.5905], ["O", 0.4813, 0.4928, 0.5269], ["O", 0.5774, 0.6397, 0.5995], ["O", 0.1926, 0.66, 0.6812], ["O", 0.7687, 0.1603, 0.7567], ["O", 0.8786, 0.3372, 0.8678], ["O", 0.4936, 0.3895, 0.8296], ["O", 0.7616, 0.7764, 0.6392], ["O", 0.8735, 0.3783, 0.5126], ["O", 0.3501, 0.2015, 0.804], ["Ti", 0.5248, 0.5458, 0.6604], ["Ti", 0.236, 0.2551, 0.8419], ["Ti", 0.006, 0.8899, 0.8962], ["O", 0.5355, 0.3043, 0.7555], ["O", 0.2759, 0.6605, 0.8077], ["O", 0.0257, 0.8917, 0.8206], ["Hf", 0.516, 0.4867, 0.7765], ["O", 0.3529, 0.7806, 0.7409], ["Ti", 0.9788, 0.2522, 0.7861], ["O", 0.5334, 0.5033, 0.713], ["O", 0.5419, 0.8271, 0.7711], ["O", 0.2722, 0.4344, 0.9652], ["Ti", 0.3036, 0.0232, 0.5438], ["O", 0.4478, 0.931, 0.8344], ["O", 0.523, 0.2831, 0.9421], ["O", 0.7811, 0.3719, 0.6215], ["O", 0.6938, 0.1128, 0.8867], ["O", 0.0961, 0.4453, 0.9081], ["Ti", 0.5703, 0.1376, 0.9165], ["O", 0.249, 0.1385, 0.5185], ["O", 0.797, 0.5443, 0.841], ["Ti", 0.0131, 0.0105, 0.7903], ["O", 0.3453, 0.3657, 0.4973], ["Hf", 0.1054, 0.0671, 0.703], ["O", 0.973, 0.7637, 0.6779], ["O", 0.8931, 0.8867, 0.5036], ["O", 0.0389, 0.9938, 0.5518], ["O", 0.5572, 0.7422, 0.6887], ["O", 0.0015, 0.0225, 0.6543], ["O", 0.4853, 0.7782, 0.9426], ["O", 0.1264, 0.5651, 0.6076], ["Ti", 0.7998, 0.4718, 0.6614], ["O", 0.7635, 0.4009, 0.7106], ["O", 0.0958, 0.5977, 0.835], ["O", 0.5731, 0.1133, 0.8091], ["O", 0.4329, 0.7379, 0.8706], ["O", 0.0612, 0.0223, 0.9031], ["O", 0.1421, 0.5085, 0.7436], ["O", 0.3352, 0.8879, 0.6738], ["O", 0.9221, 0.1227, 0.8148], ["Ti", 0.7646, 0.3966, 0.8376], ["Ti", 0.4902, 0.878, 0.8934], ["Ti", 0.5007, 0.6333, 0.5472], ["O", 0.127, 0.7491, 0.7509], ["O", 0.1035, 0.7763, 0.8797], ["Ti", 0.2545, 0.4384, 0.9101], ["O", 0.2701, 0.4042, 0.8443], ["O", 0.5002, 0.6269, 0.8006], ["O", 0.4633, 0.1745, 0.6591], ["Hf", 0.0927, 0.6198, 0.9011], ["O", 0.6401, 0.2361, 0.6964], ["O", 0.694, 0.27, 0.8147], ["Ti", 0.9942, 0.0822, 0.5977], ["O", 0.7225, 0.634, 0.7399], ["O", 0.9342, 0.5783, 0.9043], ["Ti", 0.7578, 0.8716, 0.9097], ["O", 0.4567, 0.3029, 0.5727], ["O", 0.3934, 0.9504, 0.5023], ["O", 0.6176, 0.6167, 0.8874], ["O", 0.1544, 0.0429, 0.7719], ["O", 0.3585, 0.34, 0.6994], ["Hf", 0.411, 0.7591, 0.8055], ["O", 0.9549, 0.3025, 0.9606], ["O", 0.4148, 0.9989, 0.7586], ["O", 0.9854, 0.8265, 0.9467], ["O", 0.9149, 0.5309, 0.6935], ["O", 0.691, 0.2641, 0.5405], ["O", 0.7827, 0.7276, 0.9167], ["O", 0.2375, 0.0945, 0.8559], ["O", 0.6128, 0.6599, 0.513], ["O", 0.8914, 0.1665, 0.5759], ["Ti", 0.2597, 0.6196, 0.6208], ["O", 0.007, 0.5662, 0.5282], ["Hf", 0.1892, 0.1065, 0.9189], ["O", 0.2574, 0.864, 0.8152], ["Ti", 0.7732, 0.5926, 0.8964], ["Hf", 0.3561, 0.0378, 0.643], ["O", 0.8674, 0.9214, 0.8775], ["O", 0.0268, 0.777, 0.5762], ["O", 0.1436, 0.913, 0.7023], ["Hf", 0.2995, 0.0165, 0.8042], ["O", 0.9435, 0.9821, 0.7413], ["O", 0.2305, 0.3574, 0.5745], ["Ti", 0.1237, 0.3424, 0.6128], ["Ti", 0.5261, 0.3712, 0.8901], ["Hf", 0.2712, 0.4754, 0.7037], ["O", 0.784, 0.49, 0.9425], ["O", 0.2781, 0.0064, 0.9504], ["O", 0.2308, 0.2654, 0.9009], ["Hf", 0.6224, 0.0897, 0.6664], ["O", 0.884, 0.3692, 0.7826], ["O", 0.4024, 0.7316, 0.5324], ["O", 0.5892, 0.6111, 0.9735], ["O", 0.6053, 0.9958, 0.7283], ["O", 0.8732, 0.9404, 0.6008], ["Ti", 0.9944, 0.5531, 0.5823], ["Hf", 0.0342, 0.6441, 0.7139], ["O", 0.2211, 0.8778, 0.5301], ["O", 0.3469, 0.4805, 0.7627], ["Hf", 0.8352, 0.3136, 0.567]]}, "structure_after_r2scan": {"lattice_angstrom": [[12.272, 0.0, 0.0], [0.0, 12.272, 0.0], [0.0, 0.0, 31.831]], "sites_fractional": [["Ga", 0.985, 0.9642, 0.4861], ["Ga", 0.279, 0.2404, 0.4802], ["Ga", 0.9715, 0.4684, 0.4894], ["Ga", 0.372, 0.7887, 0.4996], ["Ga", 0.515, 0.0151, 0.4682], ["Ga", 0.706, 0.214, 0.4856], ["Ga", 0.4675, 0.4628, 0.4726], ["Ga", 0.7751, 0.7544, 0.481], ["Sb", 0.1222, 0.3633, 0.4426], ["Sb", 0.3771, 0.1244, 0.4228], ["Sb", 0.135, 0.86, 0.4401], ["Sb", 0.375, 0.6357, 0.4373], ["Sb", 0.6263, 0.3657, 0.4333], ["Sb", 0.8711, 0.1189, 0.4429], ["Sb", 0.6394, 0.8715, 0.4324], ["Sb", 0.8852, 0.6147, 0.4351], ["Ga", 0.9981, 0.2473, 0.3893], ["Ga", 0.2362, 0.9893, 0.3859], ["Ga", 0.0057, 0.7534, 0.3875], ["Ga", 0.24, 0.4981, 0.3899], ["Ga", 0.5045, 0.2538, 0.3816], ["Ga", 0.756, 0.004, 0.3859], ["Ga", 0.5036, 0.7504, 0.3859], ["Ga", 0.7519, 0.5018, 0.3865], ["Sb", 0.125, 0.125, 0.3373], ["Sb", 0.375, 0.375, 0.3373], ["Sb", 0.125, 0.625, 0.3373], ["Sb", 0.375, 0.875, 0.3373], ["Sb", 0.625, 0.125, 0.3373], ["Sb", 0.875, 0.375, 0.3373], ["Sb", 0.625, 0.625, 0.3373], ["Sb", 0.875, 0.875, 0.3373], ["Ga", 0.0, 0.0, 0.2892], ["Ga", 0.25, 0.25, 0.2892], ["Ga", 0.0, 0.5, 0.2892], ["Ga", 0.25, 0.75, 0.2892], ["Ga", 0.5, 0.0, 0.2892], ["Ga", 0.75, 0.25, 0.2892], ["Ga", 0.5, 0.5, 0.2892], ["Ga", 0.75, 0.75, 0.2892], ["Sb", 0.125, 0.375, 0.241], ["Sb", 0.375, 0.125, 0.241], ["Sb", 0.125, 0.875, 0.241], ["Sb", 0.375, 0.625, 0.241], ["Sb", 0.625, 0.375, 0.241], ["Sb", 0.875, 0.125, 0.241], ["Sb", 0.625, 0.875, 0.241], ["Sb", 0.875, 0.625, 0.241], ["Ga", 0.0, 0.25, 0.1928], ["Ga", 0.25, 0.0, 0.1928], ["Ga", 0.0, 0.75, 0.1928], ["Ga", 0.25, 0.5, 0.1928], ["Ga", 0.5, 0.25, 0.1928], ["Ga", 0.75, 0.0, 0.1928], ["Ga", 0.5, 0.75, 0.1928], ["Ga", 0.75, 0.5, 0.1928], ["Sb", 0.125, 0.125, 0.1446], ["Sb", 0.375, 0.375, 0.1446], ["Sb", 0.125, 0.625, 0.1446], ["Sb", 0.375, 0.875, 0.1446], ["Sb", 0.625, 0.125, 0.1446], ["Sb", 0.875, 0.375, 0.1446], ["Sb", 0.625, 0.625, 0.1446], ["Sb", 0.875, 0.875, 0.1446], ["Ga", 0.9988, 0.995, 0.0961], ["Ga", 0.2518, 0.254, 0.0965], ["Ga", 0.9923, 0.5027, 0.0951], ["Ga", 0.2535, 0.7493, 0.0959], ["Ga", 0.494, 0.003, 0.0962], ["Ga", 0.7546, 0.2502, 0.0949], ["Ga", 0.4994, 0.4989, 0.094], ["Ga", 0.7538, 0.7501, 0.0952], ["Sb", 0.1199, 0.3748, 0.0504], ["Sb", 0.3816, 0.1375, 0.0461], ["Sb", 0.1285, 0.8733, 0.0472], ["Sb", 0.3733, 0.6253, 0.0447], ["Sb", 0.6386, 0.3848, 0.0444], ["Sb", 0.8738, 0.1165, 0.0472], ["Sb", 0.6214, 0.876, 0.0498], ["Sb", 0.8758, 0.6309, 0.0415], ["Ga", 0.022, 0.2241, 0.004], ["Ga", 0.2303, 0.0287, 0.0051], ["Ga", 0.0375, 0.7265, 0.9958], ["Ga", 0.2257, 0.5121, 0.0009], ["Ga", 0.5413, 0.2343, 0.0003], ["Ga", 0.7242, 0.0139, 0.0007], ["Ga", 0.524, 0.7346, 0.0006], ["Ga", 0.7223, 0.5369, 0.9905], ["Ti", 0.9357, 0.8331, 0.5618], ["O", 0.7898, 0.0048, 0.6797], ["O", 0.9716, 0.6156, 0.7721], ["O", 0.0389, 0.1761, 0.7327], ["O", 0.6288, 0.1182, 0.9776], ["O", 0.3611, 0.5189, 0.5873], ["Hf", 0.231, 0.487, 0.8061], ["O", 0.4859, 0.4931, 0.9115], ["Ti", 0.3871, 0.3927, 0.5572], ["O", 0.2554, 0.9633, 0.5991], ["O", 0.2613, 0.0848, 0.6783], ["Ti", 0.5326, 0.635, 0.9145], ["Ti", 0.7163, 0.2739, 0.7555], ["O", 0.529, 0.9475, 0.6598], ["O", 0.1105, 0.2518, 0.811], ["O", 0.8843, 0.5474, 0.6163], ["O", 0.4873, 0.0078, 0.9201], ["Ti", 0.4938, 0.2212, 0.8145], ["O", 0.5527, 0.3762, 0.6567], ["Ti", 0.5627, 0.9552, 0.7929], ["Ti", 0.7209, 0.7037, 0.7034], ["Hf", 0.1396, 0.7259, 0.8153], ["Hf", 0.7822, 0.0859, 0.8356], ["Hf", 0.49, 0.8564, 0.7146], ["Ti", 0.2035, 0.8251, 0.5835], ["Hf", 0.9083, 0.8705, 0.6705], ["O", 0.7288, 0.9585, 0.8034], ["Ti", 0.5086, 0.2706, 0.6957], ["O", 0.123, 0.1284, 0.9791], ["O", 0.2891, 0.73, 0.6099], ["O", 0.506, 0.205, 0.8742], ["O", 0.5882, 0.1144, 0.5036], ["Ti", 0.2493, 0.7726, 0.7086], ["O", 0.6777, 0.3827, 0.8863], ["O", 0.2623, 0.5377, 0.8998], ["Hf", 0.9276, 0.4089, 0.9249], ["O", 0.7995, 0.8241, 0.7227], ["O", 0.436, 0.0584, 0.5806], ["O", 0.7634, 0.9262, 0.9565], ["O", 0.8378, 0.7206, 0.5673], ["O", 0.6977, 0.4208, 0.7894], ["O", 0.111, 0.1638, 0.6093], ["O", 0.1978, 0.3758, 0.66], ["Ti", 0.7708, 0.6501, 0.6099], ["O", 0.661, 0.1105, 0.6098], ["Hf", 0.5695, 0.164, 0.5657], ["O", 0.6286, 0.8626, 0.8802], ["Hf", 0.7848, 0.9823, 0.7429], ["O", 0.7115, 0.5594, 0.6651], ["Hf", 0.8511, 0.5088, 0.7674], ["O", 0.3899, 0.5366, 0.6683], ["O", 0.1324, 0.617, 0.9724], ["O", 0.0177, 0.3692, 0.5918], ["O", 0.5071, 0.4943, 0.5276], ["O", 0.627, 0.6196, 0.5956], ["O", 0.2121, 0.6303, 0.6851], ["O", 0.8071, 0.1453, 0.7609], ["O", 0.8906, 0.3289, 0.8741], ["O", 0.4997, 0.3714, 0.8347], ["O", 0.7857, 0.7569, 0.6491], ["O", 0.8864, 0.3749, 0.5197], ["O", 0.3522, 0.1756, 0.8071], ["Ti", 0.5474, 0.518, 0.6688], ["Ti", 0.2296, 0.2237, 0.8419], ["Ti", 0.9983, 0.8484, 0.8948], ["O", 0.5506, 0.2877, 0.7612], ["O", 0.2886, 0.6358, 0.8109], ["O", 0.0236, 0.8546, 0.8217], ["Hf", 0.5299, 0.4682, 0.7832], ["O", 0.3693, 0.7579, 0.7437], ["Ti", 0.9833, 0.2226, 0.78], ["O", 0.5531, 0.5018, 0.7219], ["O", 0.5519, 0.8112, 0.7777], ["O", 0.2836, 0.404, 0.9664], ["Ti", 0.3265, 0.0075, 0.5446], ["O", 0.4495, 0.9217, 0.8377], ["O", 0.5254, 0.2706, 0.9437], ["O", 0.8053, 0.3492, 0.6282], ["O", 0.695, 0.0776, 0.8897], ["O", 0.092, 0.4278, 0.9192], ["Ti", 0.573, 0.1232, 0.9187], ["O", 0.2742, 0.1242, 0.5201], ["O", 0.8206, 0.5315, 0.8374], ["Ti", 0.0275, 0.9752, 0.7909], ["O", 0.366, 0.3603, 0.4981], ["Hf", 0.1242, 0.043, 0.7034], ["O", 0.9911, 0.7373, 0.6833], ["O", 0.8807, 0.8553, 0.5049], ["O", 0.0248, 0.9781, 0.5456], ["O", 0.5788, 0.7271, 0.6946], ["O", 0.0182, 0.0051, 0.6564], ["O", 0.4934, 0.7781, 0.9456], ["O", 0.142, 0.5536, 0.6103], ["Ti", 0.8177, 0.4485, 0.6695], ["O", 0.7713, 0.3785, 0.7175], ["O", 0.1105, 0.57, 0.8383], ["O", 0.5779, 0.1018, 0.8082], ["O", 0.4486, 0.7261, 0.8746], ["O", 0.0602, 0.9763, 0.9043], ["O", 0.1598, 0.4816, 0.7478], ["O", 0.3533, 0.8678, 0.677], ["O", 0.9504, 0.0935, 0.8147], ["Ti", 0.7741, 0.374, 0.8429], ["Ti", 0.4914, 0.8692, 0.8962], ["Ti", 0.565, 0.6298, 0.5427], ["O", 0.1473, 0.7278, 0.7521], ["O", 0.1167, 0.754, 0.8808], ["Ti", 0.2374, 0.3953, 0.9136], ["O", 0.2737, 0.3688, 0.8485], ["O", 0.5143, 0.6074, 0.808], ["O", 0.4789, 0.1474, 0.6649], ["Hf", 0.1157, 0.6016, 0.9051], ["O", 0.6554, 0.2012, 0.7058], ["O", 0.7272, 0.2407, 0.8222], ["Ti", 0.0061, 0.0568, 0.5978], ["O", 0.7441, 0.6141, 0.7463], ["O", 0.9528, 0.5756, 0.9042], ["Ti", 0.7616, 0.8988, 0.9024], ["O", 0.4838, 0.2959, 0.5757], ["O", 0.4181, 0.9395, 0.5033], ["O", 0.6614, 0.6333, 0.891], ["O", 0.1642, 0.0142, 0.7718], ["O", 0.3734, 0.3097, 0.7081], ["Hf", 0.4212, 0.7375, 0.8101], ["O", 0.9385, 0.2996, 0.9671], ["O", 0.4244, 0.978, 0.7604], ["O", 0.9964, 0.7944, 0.9469], ["O", 0.9323, 0.5039, 0.7031], ["O", 0.7092, 0.2501, 0.5431], ["O", 0.8425, 0.7649, 0.8892], ["O", 0.2319, 0.0669, 0.8566], ["O", 0.6722, 0.6711, 0.5089], ["O", 0.9036, 0.1481, 0.5819], ["Ti", 0.2806, 0.589, 0.6263], ["O", 0.0241, 0.5545, 0.5325], ["Hf", 0.1776, 0.0754, 0.9193], ["O", 0.2642, 0.8388, 0.8168], ["Ti", 0.812, 0.6152, 0.8868], ["Hf", 0.376, 0.0145, 0.645], ["O", 0.866, 0.9694, 0.8734], ["O", 0.0652, 0.773, 0.5795], ["O", 0.1594, 0.8871, 0.7013], ["Hf", 0.309, 0.9904, 0.8066], ["O", 0.9578, 0.9582, 0.7406], ["O", 0.2545, 0.3294, 0.5728], ["Ti", 0.1514, 0.308, 0.612], ["Ti", 0.5354, 0.3611, 0.8936], ["Hf", 0.2879, 0.4456, 0.7078], ["O", 0.7955, 0.509, 0.9406], ["O", 0.2768, 0.9909, 0.9519], ["O", 0.2106, 0.2355, 0.9016], ["Hf", 0.6394, 0.067, 0.668], ["O", 0.8986, 0.3473, 0.7839], ["O", 0.4603, 0.7292, 0.539], ["O", 0.6023, 0.6206, 0.9738], ["O", 0.6192, 0.9757, 0.7327], ["O", 0.8987, 0.9141, 0.6064], ["Ti", 0.0152, 0.5215, 0.5861], ["Hf", 0.053, 0.6171, 0.718], ["O", 0.256, 0.8504, 0.5317], ["O", 0.364, 0.458, 0.7676], ["Hf", 0.8511, 0.2966, 0.572]]}, "definitions": "The barrier for holes is the channel's valence edge less the insulator's, and that for electrons is the insulator's conduction edge less the channel's. By our own rule, the glass's valence edge passes over one filled level for every 20 anions, which in oxides usually puts it 0.2 to 0.7 eV under the highest, and with nitrogen can put it further. Its conduction edge passes over up to as many empty levels that are spread over fewer than ten atoms.", "run_times": ["r²SCAN and HSE06 on the channel's crystal in our DFT code (8 atoms): 64 s on 16 vCPUs (AMD EPYC).", "melt, quench and vibrations of the glass with PET-MAD, 6 runs (105 atoms): 894 to 1,101 s each on 4 vCPUs (Intel Xeon).", "r²SCAN relaxation of the glass in our DFT code, 6 runs (105 atoms): 194 to 494 s each on 16 vCPUs (AMD EPYC).", "levels of the glass in our DFT code, once with HSE06 and twice with dielectric-dependent PBE0, 6 runs (105 atoms): 345 to 821 s each on 16 vCPUs (AMD EPYC, Intel Xeon).", "melt and quench of the insulator on the channel with PET-MAD, 10 runs (250 atoms): 486 to 1,178 s each on 16 vCPUs (AMD EPYC, Intel Xeon).", "r²SCAN relaxation of the stack in our DFT code, 10 runs (250 atoms): 453 to 1,025 s each on 16 vCPUs (AMD EPYC, Intel Xeon)."]}